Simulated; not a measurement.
{"formula": "Yb", "space_group": "Fm-3m", "property": "sound speeds, the Debye temperature, and rough estimates of the thermal conductivity", "method": {"name": "Christoffel's equation for sound, starting from the crystal as relaxed in rVV10", "program": "VASP 6.6.1", "run_in": "rVV10", "by_quantity": ["Debye temperature, longitudinal speed of sound, transverse speed of sound: rVV10, from the elastic constants"], "in_general": "The elastic constants, from strained cells in the ground state's own method, give the speeds and the Debye temperature. Cahill's model gives the conductivity of a glass, and Slack's formula a rough one for the crystal, with no scattering calculated and the anharmonicity guessed from Poisson's ratio. In our test on 51 measured crystals, with r²SCAN's elastic constants, Slack's was typically off by a factor of 2.6, either way. The ground state's own program gives the stresses. Our own scripts fit the elastic constants to them, and apply the published formulas."}, "structure": {"cell": {"a": 5.107}, "sites": [["Yb", "4a", 0, 0, 0]], "relaxed_in": "rVV10", "starting_structure": "a measured one from the Crystallography Open Database"}, "values": {"longitudinal_sound_speed_of_a_polycrystal_in_km/s": 2.13, "shear_sound_speed_of_a_polycrystal_in_km/s": 1.15, "Debye_mean_of_the_sound_speeds_in_km/s": 1.13, "highest_sound_speed_in_any_direction_in_km/s": 2.67, "lowest_sound_speed_in_any_direction_in_km/s": 0.51, "acoustic_impedance_of_a_polycrystal_in_MRayl": 18.4, "Debye_temperature_from_the_elastic_constants_in_K": 104, "least_lattice_thermal_conductivity_at_300_K_by_Cahill's_model_in_W/(m_K)": 0.24, "lattice_thermal_conductivity_at_300_K_by_Slack's_formula_in_W/(m_K)": null}, "notes_on_the_results": {"notes": ["Sound, from the elastic constants by VASP's rVV10: in a polycrystal 2.13 km/s lengthwise and 1.15 in shear, from a bulk modulus of 24.0 GPa, a shear modulus of 11.4 GPa and a density of 8.63 g/cm³. Its acoustic impedance is 18.4 MRayl.", "The three waves' speeds in km/s are 1.80, 1.80 and 1.77 along a. Over all directions they range from 0.51 to 2.67.", "Debye temperature: 104 K, from a mean speed of 1.13 km/s, which is over the single crystal's directions and weights the slowest waves most.", "Cahill's model gives 0.24 W/(m K) at 300 K for the conductivity that its lattice would have as a glass, which is roughly the least that it could have.", "In rVV10 it is a metal, whose electrons carry and scatter heat, so Slack's estimate is left out."]}, "run_times": {"this_calculation": ["The learned potential PET-OMat, finite-difference Hessian to precondition DFT's relaxation, 2 runs (1 atom): 1 s each on 4 vCPUs (AMD EPYC).", "VASP, rVV10 relaxation in a fixed cell for the elastic constants, 2 runs (1 atom, 23×23×23 k-mesh, 1 step): 2.2 to 2.6 min each on 16 vCPUs.", "Together these used 78 vCPU-minutes."]}}